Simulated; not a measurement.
{"formula": "C8H5BrO4", "space_group": "P-1", "property": "band gap", "method": {"name": "HSE06, without phonons or spin–orbit coupling, but for the values that name the coupling", "program": "dft", "known_error": "In our tests on crystals of molecules or rare-gas atoms, HSE06's gap was 2 to 4.6 eV narrower than our G₀W₀'s and 3.8 narrower than one measured band gap, though 0.3 above one edge of absorption."}, "notes": ["Coordinates of k are in the reciprocal axes of the conventional cell."], "values": {"band_gap_eV": 4.06, "gap_type": "indirect", "valence_top_at": "zone-boundary point k = (0.5, 0.5, 0.5)", "conduction_bottom_at": "zone-boundary point k = (0.5, 0, 0.5)", "least_direct_gap_eV": 4.13, "least_direct_gap_at": "Γ", "band_gap_with_spin_orbit_eV": 4.03}, "structure": {"cell": {"a": 4.721, "b": 7.284, "c": 11.918, "alpha": 79.39, "beta": 77.13, "gamma": 73.68}, "sites": [["C", "2i", 0.0394, 0.3138, 0.4], ["C", "2i", 0.0587, 0.154, 0.3348], ["C", "2i", 0.0763, 0.8282, 0.2397], ["C", "2i", 0.0975, 0.9922, 0.801], ["C", "2i", 0.0985, 0.8273, 0.7555], ["C", "2i", 0.2332, 0.9724, 0.3718], ["C", "2i", 0.2456, 0.8104, 0.3239], ["C", "2i", 0.2759, 0.9898, 0.8898], ["H", "2i", 0.0757, 0.7024, 0.2036], ["H", "2i", 0.2345, 0.3919, 0.5], ["H", "2i", 0.3226, 0.1421, 0.9967], ["H", "2i", 0.358, 0.9599, 0.4399], ["H", "2i", 0.3853, 0.6714, 0.3522], ["O", "2i", 0.1882, 0.1484, 0.9395], ["O", "2i", 0.1805, 0.5481, 0.5872], ["O", "2i", 0.2737, 0.2879, 0.4491], ["O", "2i", 0.4888, 0.856, 0.9126], ["Br", "2i", 0.2632, 0.5787, 0.8278]], "relaxed_in": "r²SCAN+rVV10", "starting_structure": "a measured one from the Crystallography Open Database"}, "ground_state": {"method": "r²SCAN+rVV10", "program": "dft", "energy_above_hull_meV_per_atom": 200, "band_gap_eV": 3.27, "magnetic_order": "none"}, "notes_on_the_results": {"notes": ["The gap with spin–orbit coupling is HSE06's, less the 0.03 eV that the coupling takes from the gap in r²SCAN on this structure.", "The remaining notes are on the crystal's structure and ground state.", "Its volume ends 5% smaller than in the measured structure from which it began. The calculation leaves out thermal and zero-point expansion."]}, "run_times": {"this_property": ["HSE06 single point with band energies (36 atoms, 16 k-points, bands at 8 k-points): 24 s on 16 vCPUs (AMD EPYC).", "r²SCAN single point, 2 runs (36 atoms): 5 s (24 k-points) and 14 s (112 k-points) on 16 vCPUs (AMD EPYC).", "r²SCAN single point with band energies, 2 runs (36 atoms, 24 k-points): 14 s (bands at 132 k-points) and 15 s (bands at 83 k-points) on 16 vCPUs (AMD EPYC).", "r²SCAN+SOC single point with band energies (36 atoms, 24 k-points, with a search for the band edges over many further k-points): 19 s on 16 vCPUs (AMD EPYC).", "Together these used 24 vCPU-minutes.", "Of these, the runs added for a study of the band edges with spin–orbit coupling (methods run: r²SCAN, r²SCAN+SOC) used 18 vCPU-minutes.", "A calculation may also rest on runs that weren't added for it."]}}